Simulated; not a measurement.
{"formula": "Mg4MnNb3N8", "space_group": "R-3m", "property": "electric field gradients and quadrupole couplings", "method": {"name": "r²SCAN", "program": "dft", "known_error": "In our tests on 74 crystals, none a known magnet or with a U, 83 quadrupole couplings lay typically 10% from the measured ones, but small ones can be far off, and in four salts with nearly degenerate d orbitals Fe's Mössbauer splittings were mostly 1.6 to 3 times too large."}, "notes": ["The gradients are for atoms at rest. Vzz is the tensor's principal value of largest size. A coupling is the size of eQVzz/h, for the isotope's tabulated quadrupole moment Q (Stone, IAEA, INDC(NDS)-0833, 2021). A site's number counts its element's sites in the structure's order.", "The gradients are those of the magnetic state, whose order, uneven filling of the orbitals or slight distortion can give a site a gradient or an asymmetry that the structure's symmetry forbids. Where it makes a site's atoms differ, the largest is given. An NQR line leaves out the hyperfine field of that order, which would split it.", "The remaining notes are on the crystal's structure and ground state.", "r²SCAN can give a metal moments that are too large, or that the real one lacks, and can choose the wrong order."], "caution": "The crystal's structure or ground state is in some doubt; see the notes after the results.", "structure": {"cell": {"a": 6.141, "c": 15.227}, "sites": [["Mg", "3a", 0, 0, 0], ["Mg", "9e", 0.5, 0, 0], ["Mn", "3b", 0, 0, 0.5], ["Nb", "9d", 0.5, 0, 0.5], ["N", "6c", 0, 0, 0.2472], ["N", "18h", 0.1693, 0.8307, 0.5791]], "relaxed_in": "r²SCAN", "starting_structure": "a calculated one from the Alexandria database"}, "values": {"sites": {"Mg1": {"Vzz_1e21_V_per_m2": -0.08, "asymmetry": 0.0, "isotope": "25Mg", "quadrupole_coupling_size_MHz": 0.368, "highest_NQR_line_MHz": 0.11}, "Mg2": {"Vzz_1e21_V_per_m2": -0.04, "asymmetry": 0.58, "isotope": "25Mg", "quadrupole_coupling_size_MHz": 0.207, "highest_NQR_line_MHz": 0.059}, "Mn": {"Vzz_1e21_V_per_m2": 1.22, "asymmetry": 0.0, "isotope": "55Mn", "quadrupole_coupling_size_MHz": 9.74, "highest_NQR_line_MHz": 2.92}, "Nb": {"Vzz_1e21_V_per_m2": 2.81, "asymmetry": 0.52, "Vzz_axis": "at 70° to its shortest bond (to N)", "isotope": "93Nb", "quadrupole_coupling_size_MHz": 21.7, "highest_NQR_line_MHz": 3.54}, "N1": {"Vzz_1e21_V_per_m2": -0.12, "asymmetry": 0.0, "isotope": "14N", "quadrupole_coupling_size_MHz": 0.057, "highest_NQR_line_MHz": 0.043}, "N2": {"Vzz_1e21_V_per_m2": 1.71, "asymmetry": 0.15, "isotope": "14N", "quadrupole_coupling_size_MHz": 0.847, "highest_NQR_line_MHz": 0.667}}}, "ground_state": {"method": "r²SCAN", "program": "dft", "energy_above_hull_meV_per_atom": 77, "magnetic_order": "ferromagnetic"}, "notes_on_the_results": {"notes": ["By Löwdin's projections, Nb's d orbitals hold 3.63 electrons, and dxy + dx²−y² − (dxz + dyz)/2 − dz² is +0.03, with z along the axis of Vzz. These counts move charge from anions to cations, so they compare only between sites with like neighbours, and to about 0.03 electron. A positive imbalance makes Vzz more positive, but uneven p orbitals, which aren't counted, often outweigh it.", "At Mg1, Mg2, Mn, N1 and N2, a coarser mesh of k-points may change the gradient by up to a quarter, or by 0.04 × 10²¹ V/m² where it is small.", "The remaining notes are on the crystal's structure and ground state.", "Without a U, r²SCAN may turn an insulating nitride with moments into a metal: in our tests HSE06 opened a gap of over 0.3 eV in 12 of 40 such metals."]}, "run_times": {"this_property": ["r²SCAN single point with electric field gradients, 2 runs (16 atoms, spin-polarised): 30 s (8×8×8 k-mesh) and 51 s (11×11×11 k-mesh) on 16 vCPUs (Intel Xeon).", "r²SCAN single point (16 atoms, 12×12×12 k-mesh, spin-polarised): 2.9 min on 16 vCPUs (Intel Xeon).", "Together these used 67 vCPU-minutes."]}}